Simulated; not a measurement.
{"formula": "Cs3As2Br6Cl3", "space_group": "P-3m1", "property": "relaxed structure and formation energy", "method": {"name": "r²SCAN+rVV10", "program": "dft"}, "notes": ["A learned potential took the relaxation's first steps, and DFT finished it. No distortion of lower symmetry was looked for, except any that an order of spins or orbitals brings, so the crystal may be unstable against one.", "The hull is built from a list of measured and predicted phases of these elements, in the same method. Most of those were relaxed by a learned potential and then loosely by DFT, which in a few left the potential's cell as it was.", "A label such as Cs1 counts that element's sites, in the structure's order.", "The formation energy is relative to bcc Cs, grey As, solid Br₂ and Cl₂ molecules.", "Our list of phases has no other structure of this formula, so none was compared.", "The gap of a halide in r²SCAN+rVV10 is typically 25 to 35% too narrow, by our tests."], "values": {"formation_energy_eV_per_atom": -1.361, "energy_above_hull_meV_per_atom": 2, "cohesive_energy_eV_per_atom": 2.88, "band_gap_eV": 2.22, "gap_is_direct": true, "least_direct_gap_eV": 2.22, "density_g_per_cm3": 4.21, "volume_Å3_per_atom": 31.94, "magnetic_order": "none", "dimensions_of_bonding": 3, "is_polar": false, "nearest_neighbours_Å": {"As–Br": 2.49, "As–Cl": 2.72, "Cs–Cl": 3.6}, "neighbours": {"Cs1": "6 Cl at 3.76 Å and 6 Br at 3.76 Å [CsCl₆Br₆ cuboctahedron]", "Cs2": "3 Cl at 3.60 Å and 9 Br (6 at 3.76 and 3 at 3.87 Å) [CsCl₃Br₉ cuboctahedron]", "As": "3 Br at 2.49 Å and 3 Cl at 2.72 Å", "Br": "1 As at 2.49 Å and 4 Cs (3 at 3.76 and 1 at 3.87 Å)", "Cl": "2 As at 2.72 Å (180° apart) and 4 Cs (2 at 3.60 and 2 at 3.76 Å)"}, "lowest_mixture_of_other_formulas": [{"formula": "Cs3As2Br9", "space_group": "P-3m1", "share_of_atoms": 0.667, "formation_energy_eV_per_atom": -1.241, "structure_is_by_analogy": true}, {"formula": "Cs3As2Cl9", "space_group": "P-3m1", "share_of_atoms": 0.333, "formation_energy_eV_per_atom": -1.607, "structure_is_from": "the Materials Project"}], "energy_above_that_mixture_meV_per_atom": 2}, "structure": {"cell": {"a": 7.512, "c": 9.15}, "sites": [["Cs", "1a", 0, 0, 0], ["Cs", "2d", "1/3", "2/3", 0.3143], ["As", "2d", "1/3", "2/3", 0.8197], ["Br", "6i", 0.1728, 0.8272, 0.6708], ["Cl", "3e", 0.5, 0, 0]], "relaxed_in": "r²SCAN+rVV10", "before_relaxation": {"source": "a calculated one, made by putting other elements into a structure from the Materials Project or the Crystallography Open Database and relaxing it with the learned potential PET-OMat", "space_group": "P-3m1", "cell": {"a": 7.775, "c": 9.556}, "sites": [["Cs", "1a", 0, 0, 0], ["Cs", "2d", "1/3", "2/3", 0.3044], ["As", "2d", "1/3", "2/3", 0.827], ["Br", "6i", 0.1774, 0.8226, 0.682], ["Cl", "3e", 0.5, 0, 0]]}}, "notes_on_the_results": {"notes": ["Through its 3 Br and 3 Cl, As shares corners with 3 As (As–Cl–As 180°). That count leaves out Cs.", "No moments survive from a start with parallel spins.", "The band gap is direct, at Γ."], "on_the_method": {"known_error": "On compounds with a large volume per atom in our tests, it missed measured formation enthalpies by 0.06 eV per atom and volumes by 1.7% on average. Its competing phases and elements may have used any of our builds. Put on one zero, their energies agreed within 0.13 meV per atom in nine of ten, but about one magnetic run in fifty ended in another state."}}, "run_times": {"relaxation_and_ground_state": ["The learned potential PET-MAD, first guess at the structure, which DFT may not use (14 atoms): 11 s on 4 vCPUs (Intel Xeon).", "r²SCAN+rVV10 single point, 2 runs (14 atoms): 24 s (18 k-points, spin-polarised) and 33 s (100 k-points) on 4 vCPUs (Intel Xeon).", "r²SCAN+rVV10 relaxation (14 atoms, 18 k-points, 6 steps): 39 s on 4 vCPUs (Intel Xeon).", "r²SCAN+rVV10 single point with band energies (14 atoms, 18 k-points, bands at 24 k-points): 5 s on 16 vCPUs (AMD EPYC).", "r²SCAN+rVV10 single point with band energies (14 atoms, 18 k-points, bands at 15 k-points): 16 s on 4 vCPUs (Intel Xeon).", "Together these used 9.5 vCPU-minutes."]}}